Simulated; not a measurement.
{"formula": "CuInS2", "space_group": "I-42d", "property": "sound speeds, the Debye temperature, and rough estimates of the thermal conductivity", "method": {"name": "Christoffel's equation for sound, starting from the crystal as relaxed in r²SCAN", "program": "VASP 6.6.1", "run_in": "r²SCAN", "by_quantity": ["Debye temperature, longitudinal speed of sound, transverse speed of sound: r²SCAN, from the elastic constants"], "in_general": "The elastic constants, from strained cells in the ground state's own method, give the speeds and the Debye temperature. Cahill's model gives the conductivity of a glass, and Slack's formula a rough one for the crystal, with no scattering calculated and the anharmonicity guessed from Poisson's ratio. In our test on 51 measured crystals, with r²SCAN's elastic constants, Slack's was typically off by a factor of 2.6, either way. The ground state's own program gives the stresses. Our own scripts fit the elastic constants to them, and apply the published formulas."}, "values": {"longitudinal_sound_speed_of_a_polycrystal_in_km/s": 4.77, "shear_sound_speed_of_a_polycrystal_in_km/s": 2.41, "Debye_mean_of_the_sound_speeds_in_km/s": 2.67, "highest_sound_speed_in_any_direction_in_km/s": 5.11, "lowest_sound_speed_in_any_direction_in_km/s": 1.84, "acoustic_impedance_of_a_polycrystal_in_MRayl": 22.7, "Debye_temperature_from_the_elastic_constants_in_K": 287, "least_lattice_thermal_conductivity_at_300_K_by_Cahill's_model_in_W/(m_K)": 0.65, "lattice_thermal_conductivity_at_300_K_by_Slack's_formula_in_W/(m_K)": 2.6}, "structure": {"cell": {"a": 5.521, "c": 11.119}, "sites": [["Cu", "4a", 0, 0, 0], ["In", "4b", 0, 0, 0.5], ["S", "8d", 0.2216, 0.25, 0.125]], "relaxed_in": "r²SCAN", "starting_structure": "a measured one from the Crystallography Open Database"}, "notes_on_the_results": {"notes": ["Sound, from the elastic constants by VASP's r²SCAN: in a polycrystal 4.77 km/s lengthwise and 2.41 in shear, from a bulk modulus of 71.5 GPa, a shear modulus of 27.5 GPa and a density of 4.75 g/cm³. Its acoustic impedance is 22.7 MRayl.", "The three waves' speeds in km/s are 4.43, 2.90 and 2.83 along a; 4.41, 2.90 and 2.90 along c. Over all directions they range from 1.84 to 5.11.", "Debye temperature: 287 K, from a mean speed of 2.67 km/s, which is over the single crystal's directions and weights the slowest waves most.", "Cahill's model gives 0.65 W/(m K) at 300 K for the conductivity that its lattice would have as a glass, which is roughly the least that it could have.", "Slack's formula gives 2.6 W/(m K) at 300 K, for 8 atoms in the primitive cell and a Grüneisen parameter of 1.97, which is only guessed from Poisson's ratio, 0.33. No scattering of phonons was calculated."]}, "run_times": {"this_calculation": ["The learned potential PET-OMat, finite-difference Hessian to precondition DFT's relaxation, 4 runs (8 atoms): 10 to 12 s each on 4 vCPUs (AMD EPYC), summing to 45 s.", "VASP, r²SCAN relaxation in a fixed cell for the elastic constants, 4 runs (8 atoms, 12×12×12 k-mesh, 3 steps): 17 to 33 min each on 32 vCPUs, summing to 97 min.", "Together these used 52 vCPU-hours."]}}